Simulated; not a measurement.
{"formula": "BaMg9Al2", "space_group": "I4_1/amd", "property": "plasma frequency and Fermi velocity", "method": {"name": "r²SCAN", "program": "The DFT code and BoltzTraP2 26.3.1", "known_error": "In our tests on 28 metals, its plasma frequencies missed the measured ones by 13% in the median and were mostly too high, most of all in the magnets Fe and FeSn, at 1.7 and 2.6 times the measured."}, "notes": ["BoltzTraP2 interpolated the bands from 1881 irreducible k-points. The sums over the Fermi surface are at 300 K, without spin–orbit coupling. The plasma frequency is Drude's, unscreened. All electrons are taken to have one mean free path λ, which isn't calculated. Correlations that make electrons heavier are left out."], "structure": {"origin_choice": 2, "cell": {"a": 12.144, "c": 7.91}, "sites": [["Ba", "4a", 0, 0.75, 0.125], ["Mg", "4b", 0, 0.25, 0.375], ["Mg", "32i", 0.1239, 0.0485, 0.1873], ["Al", "8d", 0, 0, 0.5]], "relaxed_in": "r²SCAN", "starting_structure": "a calculated one from the Alexandria database"}, "values": {"plasma_frequency_eV": 2.87, "rms_fermi_velocity_1e5_m_per_s": 3.96, "resistivity_times_mean_free_path_1e-16_ohm_m2": 25.8, "lowest_plasma_frequency_eV": 2.54, "highest_plasma_frequency_eV": 3.44, "resistivity_times_mean_free_path_along_best_axis_1e-16_ohm_m2": 19.5, "resistivity_times_mean_free_path_along_worst_axis_1e-16_ohm_m2": 30.9}, "ground_state": {"method": "r²SCAN", "program": "dft", "energy_above_hull_meV_per_atom": 4, "magnetic_order": "none"}, "notes_on_the_results": {"notes": ["The plasma frequency is 2.54 eV in the ab plane and 3.44 along c, with a root mean square of 2.87. On their own k-mesh, these sums have 0.49 states per eV and atom at the Fermi level.", "The resistivity times λ is 30.9 × 10⁻¹⁶ Ω m² in the ab plane and 19.5 along c, with a harmonic mean of 25.8."]}, "run_times": {"this_property": ["r²SCAN single point with band energies, 12 runs (24 atoms, 96 k-points): from 14 s (bands at 26 k-points) to 93 s (bands at 941 k-points) on 16 vCPUs (AMD EPYC), summing to 9.4 min.", "BoltzTraP2, band interpolation and Boltzmann transport, 6 runs (24 atoms): from 2 s (9 bands, 26 irreducible k-points) to 27 s (11 bands, 1,881 irreducible k-points) on 4 vCPUs (AMD EPYC), summing to 43 s.", "Together these used 2.6 vCPU-hours."]}}